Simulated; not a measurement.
{"title": "SiH₃* + H* → SiH₂* + H₂(g), at an atom of a step's edge and the lower terrace's nearest (C–SiH₃ and Si–H) on otherwise H-covered 4H-SiC(0001) with bilayer steps", "sort": "elimination from an adsorbed fragment", "process": "epitaxy on 4H-SiC from the vapour, or its doping, pretreatment or contamination", "equation": "SiH₃* + H* → SiH₂* + H₂(g)", "surface": "H-covered 4H-SiC(0001) with bilayer steps: the face that ends in Si, with a strip of the top bilayer, four zigzag chains wide, that runs along ⟨11-20⟩ and repeats every eight. The slab is two atomic layers thinner between the strips. The site is at the edge that ends in atoms with one dangling bond each. At the other edge, a top atom of Si is bonded to the lower terrace, and one of C bears two H. The terraces are far narrower than an off-axis wafer's, and only one of the polytype's two sorts of bilayer is on top. Each dangling bond bears H, except at the reacting site. The site is an atom of a step's edge and the lower terrace's nearest (C and Si), of which the first bears SiH₃ and the second H. In the equation, * marks a group on the surface.", "series": [{"series": "elimination from an adsorbed fragment, as the reaction changes (crystal: 4H-SiC; face: (0001) with bilayer steps; cover of the other sites: H; site: an atom of a step's edge and the lower terrace's nearest)", "what_changes": "the reaction", "here": "SiH₃* + H* → SiH₂* + H₂(g), at an atom of a step's edge and the lower terrace's nearest (C–SiH₃ and Si–H)"}, {"series": "elimination from an adsorbed fragment, as the site changes (reaction: SiH₃* + H* → SiH₂* + H₂(g); crystal: 4H-SiC; face: (0001) with bilayer steps; cover of the other sites: H)", "what_changes": "the site", "here": "at an atom of a step's edge and the lower terrace's nearest (C–SiH₃ and Si–H)"}, {"series": "elimination from an adsorbed fragment, as the face changes (reaction: SiH₃* + H* → SiH₂* + H₂(g); crystal: 4H-SiC; cover of the other sites: H; site: an atom of a step's edge and the lower terrace's nearest)", "what_changes": "the face", "here": "(0001) with bilayer steps, at an atom of a step's edge and the lower terrace's nearest (C–SiH₃ and Si–H)"}], "method": {"slab": "The slab has 6 atomic layers, and was built at the bulk's r²SCAN+rVV10 lattice constants. Its lowest two layers are held, as is the underside's ending of H. The top's reconstruction and cover were chosen, and weren't tested against others. For this record DFT relaxed all but the 96 held atoms of the slab's 227 (Si₈₁C₈₀H₆₆), in a periodic cell of 12.30 by 21.30 Å at 90° (2.62 nm²) that is 22.5 Å high.", "dft": "Plane-wave PAW DFT in our DFT code, with a cutoff of 510 eV (around which the plane waves fade out), the single k-point (0.25, 0.25), Gaussian smearing of 0.02 eV and a dipole correction. Each gas is one molecule in a box, at the same cutoff. Structures were converged on r²SCAN+rVV10's own forces, to 0.03 eV/Å unless a doubt says otherwise, by our optimiser, in which a learned potential only chooses the next point. Each energy is then a single point with a search for lower electronic states, magnetic ones included. The values in HSE06-D3(BJ), rev-vdW-DF2, RPBE and ωB97M-V are such single points on r²SCAN+rVV10's structures, and not those methods' own minima or saddles. RPBE has no dispersion term, so can put a state that dispersion binds, as it does a large adsorbed molecule, far too high.", "search": "Paths were searched with the potential PET-MAD (PET-MAD-S 1.6, learned from r²SCAN without spin), with D3(BJ) added. From 6 choices of reacting atoms it relaxed 96 poses with the bonds half made, tried to climb from 5 of them to saddles, and drove the bonds from 10 other starts, and found 14 paths, repeats included. The choices were of these sorts: the group's H leaves with the other site's H; the group's H leaves with the other site's H, and its Si atom bonds to that site. 4 of the lowest paths were then tried in DFT. The record gives one that runs downhill from the gas if there is one, and otherwise the lowest, preferring those without side reactions. Each saddle has a negative curvature in DFT, and was followed down on both sides. A lower path, or another reaction altogether, may exist.", "zero_point_terms": "They are harmonic, from the vibrations of 14 atoms at and around the reacting bonds, with all the others held. Each is for r²SCAN+rVV10's own states, and needn't suit a method whose value is between others."}, "known_errors": ["This sort of step hasn't been checked against measurements. Where 17 of our saddles' energies from the gas were set against experiments, mostly for small molecules on silicon and metals, r²SCAN+rVV10 was off by 0.38 eV on average (70% of their mean size), and too low in 16. On the same structures the error was 0.30 eV (55%) in rev-vdW-DF2, 0.28 eV (51%) in RPBE.", "In 94 random steps of this kind, a second search with two to four times the tries found a path more than 0.1 eV lower, or one with no barrier, in 6, where barriers averaged 1.0 eV. Six slower ones hadn't ended, and neither search can find a mechanism that wasn't among its routes.", "On our structures, mostly of non-metals, VASP's single points repeated 133 of r²SCAN+rVV10's barriers to 0.008 eV on average (1% of their mean size), and 159 reaction energies to 0.012 eV (1%). A finer k-mesh moved such values by under 0.01 eV on average (under 1%), and by 0.17 eV at most.", "Energies are electronic ones, extrapolated to no smearing, with no zero-point, thermal or entropy terms and no spin–orbit coupling. They hold for this slab and coverage, and the slab's size wasn't varied for this case."], "doubts": ["Some of these results are doubtful; see the notes after them."], "reacting_bonds": {"site_and_mechanism": "the group's H leaves with the other site's H, and its Si atom bonds to that site", "bonds_to_form": ["H227–H223", "Si224–Si50"], "bonds_to_break": ["Si224–H227", "Si50–H223"]}, "outcome": "One saddle was found on the path.", "values": [{"quantity": "barrier", "definition": "The energy of the saddle less that of the path's start.", "eV": {"r²SCAN+rVV10": 2.87, "HSE06-D3(BJ)": 2.91, "rev-vdW-DF2": 2.73, "RPBE": 2.72, "ωB97M-V": 3.23}, "agreement": "The slab's 4 methods with dispersion span 0.50 eV, or 17% of r²SCAN+rVV10's value.", "zero_point_term_to_add_eV": {"r²SCAN+rVV10": -0.1}}, {"quantity": "reverse barrier", "definition": "The energy of the saddle less that of the path's end.", "eV": {"r²SCAN+rVV10": 2.14, "HSE06-D3(BJ)": 2.22, "rev-vdW-DF2": 2.16, "RPBE": 2.29, "ωB97M-V": 2.39}, "agreement": "The slab's 4 methods with dispersion span 0.25 eV, or 12% of r²SCAN+rVV10's value.", "zero_point_term_to_add_eV": {"r²SCAN+rVV10": 0.06}}, {"quantity": "reaction energy", "definition": "The energy of the products apart less that of the surface before the step. It's negative where the step releases energy. The surface after was relaxed from this path's end, and may not be in its lowest form.", "eV": {"r²SCAN+rVV10": 0.72, "HSE06-D3(BJ)": 0.71, "rev-vdW-DF2": 0.59, "RPBE": 0.42, "ωB97M-V": 0.84}, "agreement": "The slab's 4 methods with dispersion agree on the sign, and span 0.25 eV, or 35% of r²SCAN+rVV10's value. RPBE, without dispersion, has the same sign as r²SCAN+rVV10.", "zero_point_term_to_add_eV": {"r²SCAN+rVV10": -0.19}}, {"quantity": "reaction energy before anything leaves", "definition": "The energy of the path's end less that of the surface before the step.", "eV": {"r²SCAN+rVV10": 0.69, "HSE06-D3(BJ)": 0.65, "rev-vdW-DF2": 0.54, "RPBE": 0.43, "ωB97M-V": 0.78}, "agreement": "The slab's 4 methods with dispersion agree on the sign, and span 0.24 eV, or 35% of r²SCAN+rVV10's value. RPBE, without dispersion, has the same sign as r²SCAN+rVV10.", "zero_point_term_to_add_eV": {"r²SCAN+rVV10": -0.15}}, {"quantity": "desorption energy of what leaves", "definition": "The energy of the products apart less that of the path's end. It includes the surface's relaxation afterwards, and no barrier to it was searched for.", "eV": {"r²SCAN+rVV10": 0.03, "HSE06-D3(BJ)": 0.06, "rev-vdW-DF2": 0.05, "RPBE": -0.01, "ωB97M-V": 0.05}, "agreement": "The slab's 4 methods with dispersion agree on the sign, and span 0.03 eV.", "zero_point_term_to_add_eV": {"r²SCAN+rVV10": -0.04}}], "rate_constants": {"about": "log₁₀ of rates in s⁻¹ over one saddle at one site, by harmonic transition-state theory. Each takes its method's energies, and r²SCAN+rVV10's quantum vibrations of the atoms that the zero-point terms cover, with those under 50 cm⁻¹ raised to that. The spread is that of the methods with dispersion. It isn't the whole error, since tunnelling, other paths, anharmonic motion and the other atoms' entropy are left out. None is given where a barrier is too low for the theory, or from a molecule that the method binds by under 3kT. They haven't been checked against measurements, and aren't rates of growth or etching.", "tables": [{"of": "From the path's start over the saddle.", "rates": [{"celsius": 1100, "log10_per_second": {"r²SCAN+rVV10": 2.6, "HSE06-D3(BJ)": 2.5, "rev-vdW-DF2": 3.1, "RPBE": 3.1, "ωB97M-V": 1.3}, "spread_in_decades": 1.8}, {"celsius": 1350, "log10_per_second": {"r²SCAN+rVV10": 4.2, "HSE06-D3(BJ)": 4.1, "rev-vdW-DF2": 4.6, "RPBE": 4.6, "ωB97M-V": 3.1}, "spread_in_decades": 1.5}, {"celsius": 1600, "log10_per_second": {"r²SCAN+rVV10": 5.4, "HSE06-D3(BJ)": 5.3, "rev-vdW-DF2": 5.7, "RPBE": 5.8, "ωB97M-V": 4.4}, "spread_in_decades": 1.3}]}]}, "states": {"about": "All of these are r²SCAN+rVV10's, unless a key names another method. An atom's number is its place in the cell, and a bonded neighbour is any atom within about 1.3 times the sum of the covalent radii, which at a saddle can be a mere contact. Energies count from the surface before the step, with any arriving gas far away. An imaginary wavenumber is from DFT's curvature along a direction that the optimiser's model gave, so its size is a lower limit. Stiff vibrations are the harmonic ones above 1300 cm⁻¹, of the atoms around the reacting bonds alone. Bader's charges are left out where their basins were doubtful, and on a slab with covalent bonds between like atoms, where their signs can mislead. Löwdin's are on another scale, and are too positive by the electrons that their orbitals miss, as their mean shows. A slab's gap and edges are those of the whole thin slab at its k-points, surface states and underside included, so they aren't the material's own. Those points omit Γ, so they can overstate even the slab's gap, and serve only to compare states. Where a molecule has no bound empty level, its LUMO is a state of its box. The dipole is the whole cell's, and is positive where its positive end is on top.", "in_order": [{"state": "the surface before the step", "is": "a minimum", "energy_eV": 0.0, "lengths_Å": {"H227–H223": 3.43, "Si224–Si50": 3.98, "Si224–H227": 1.48, "Si50–H223": 1.48}, "stiff_vibrations_per_cm": [2177, 2179, 2226, 2231, 2239, 2260], "bonded_neighbours_Å": {"Si50": "H223 1.48, C85 1.87, C86 1.88, C82 1.88", "H223": "Si50 1.48", "Si224": "H225 1.48, H227 1.48, H226 1.48, C30 1.91", "H227": "Si224 1.48"}, "loewdin_charges_e": {"Si50": 0.97, "H223": -0.12, "Si224": 0.67, "H227": -0.09, "mean of all atoms": 0.04}, "gap_eV": {"r²SCAN+rVV10": 3.34, "HSE06-D3(BJ)": 3.96}, "band_edges_from_the_vacuum_eV": {"r²SCAN+rVV10": {"highest_filled": -5.98, "lowest_empty": -2.64}, "HSE06-D3(BJ)": {"highest_filled": -6.36, "lowest_empty": -2.4}}, "dipole_e_Å": -2.43}, {"state": "the path's start", "is": "a minimum", "energy_eV": -0.04, "lengths_Å": {"H227–H223": 2.03, "Si224–Si50": 3.82, "Si224–H227": 1.47, "Si50–H223": 1.48}, "stiff_vibrations_per_cm": [2175, 2184, 2201, 2205, 2238, 2299], "bonded_neighbours_Å": {"Si50": "H223 1.48, C85 1.87, C82 1.88, C86 1.89", "H223": "Si50 1.48", "Si224": "H227 1.47, H225 1.49, H226 1.49, C30 1.91", "H227": "Si224 1.47"}, "loewdin_charges_e": {"Si50": 0.97, "H223": -0.12, "Si224": 0.68, "H227": -0.09, "mean of all atoms": 0.04}, "gap_eV": {"r²SCAN+rVV10": 3.35, "HSE06-D3(BJ)": 3.98}, "dipole_e_Å": -2.42}, {"state": "the saddle", "is": "a saddle", "energy_eV": 2.83, "lengths_Å": {"H227–H223": 0.98, "Si224–Si50": 3.07, "Si224–H227": 1.72, "Si50–H223": 2.11}, "angles_deg": {"Si224–H227–H223": 71, "Si50–H223–H227": 171, "H227–Si224–Si50": 74, "H223–Si50–Si224": 31}, "imaginary_wavenumber_per_cm": 1305, "stiff_vibrations_per_cm": [1647, 1779, 2146, 2170, 2179, 2240], "bonded_neighbours_Å": {"Si50": "C82 1.90, C86 1.91, C85 1.94", "H223": "H227 0.98, Si224 1.68", "Si224": "H225 1.48, H226 1.49, H223 1.68, H227 1.72, C30 1.91", "H227": "H223 0.98, Si224 1.72"}, "loewdin_charges_e": {"Si50": 0.65, "H223": 0.09, "Si224": 0.78, "H227": -0.04, "mean of all atoms": 0.04}, "gap_eV": {"r²SCAN+rVV10": 2.32, "HSE06-D3(BJ)": 2.86}, "dipole_e_Å": -2.34}, {"state": "the path's end", "is": "a minimum", "energy_eV": 0.69, "lengths_Å": {"H227–H223": 0.74, "Si224–Si50": 2.5, "Si224–H227": 3.76, "Si50–H223": 4.5}, "stiff_vibrations_per_cm": [2175, 2180, 2186, 2227, 4404], "bonded_neighbours_Å": {"Si50": "C82 1.88, C86 1.89, C85 1.93, Si224 2.50", "H223": "H227 0.74", "Si224": "H226 1.48, H225 1.49, C30 1.94, Si50 2.50", "H227": "H223 0.74"}, "loewdin_charges_e": {"Si50": 0.82, "H223": 0.03, "Si224": 0.5, "H227": 0.04, "mean of all atoms": 0.04}, "gap_eV": {"r²SCAN+rVV10": 3.26, "HSE06-D3(BJ)": 3.89}, "dipole_e_Å": -2.41}, {"state": "the surface after the step", "is": "a minimum", "lengths_Å": {"Si224–Si50": 2.5}, "stiff_vibrations_per_cm": [2176, 2180, 2187, 2226], "bonded_neighbours_Å": {"Si50": "C82 1.88, C86 1.89, C85 1.93, Si224 2.50", "Si224": "H226 1.48, H225 1.49, C30 1.94, Si50 2.50"}, "loewdin_charges_e": {"Si50": 0.82, "Si224": 0.51, "mean of all atoms": 0.04}, "gap_eV": {"r²SCAN+rVV10": 3.26, "HSE06-D3(BJ)": 3.88}, "band_edges_from_the_vacuum_eV": {"r²SCAN+rVV10": {"highest_filled": -5.97, "lowest_empty": -2.71}, "HSE06-D3(BJ)": {"highest_filled": -6.35, "lowest_empty": -2.47}}, "dipole_e_Å": -2.41}, {"state": "the leaving gas", "is": "a molecule of H₂", "lengths_Å": {"H227–H223": 0.74}, "stiff_vibrations_per_cm": [4428], "bonded_neighbours_Å": {"H223": "H227 0.74", "H227": "H223 0.74"}, "loewdin_charges_e": {"H223": 0.04, "H227": 0.04, "mean of all atoms": 0.04}, "homo_lumo_gap_eV": {"r²SCAN+rVV10": 10.91, "HSE06-D3(BJ)": 11.49}}]}, "structures": {"about": "Positions in Å of the reacting groups and the atoms that hold them, with the vacuum along +z. The slab is periodic in its plane, so two bonded atoms may be printed a cell apart. The minima and saddles are r²SCAN+rVV10's.", "the path's start": "C30 4.62 9.70 12.21; Si50 3.05 12.43 10.19; C82 3.07 10.65 9.61; C85 1.53 13.33 9.58; C86 4.61 13.31 9.61; H223 2.93 12.47 11.67; Si224 4.66 11.17 13.42; H225 3.56 10.99 14.41; H226 5.94 11.13 14.17; H227 4.53 12.54 12.91", "the saddle": "C30 4.56 9.73 12.12; Si50 3.12 12.39 10.31; C82 3.07 10.63 9.59; C85 1.56 13.31 9.62; C86 4.62 13.32 9.59; H223 3.85 12.86 12.23; Si224 4.34 11.43 12.96; H225 3.13 11.40 13.82; H226 5.58 11.60 13.77; H227 4.30 13.15 13.05", "the path's end": "C30 4.51 9.80 12.11; Si50 3.15 12.36 10.29; C82 3.06 10.62 9.58; C85 1.58 13.30 9.65; C86 4.63 13.31 9.60; H223 2.91 15.01 13.92; Si224 3.92 11.60 12.54; H225 2.85 11.52 13.57; H226 4.95 12.44 13.20; H227 3.30 14.75 14.50"}, "notes_on_the_results": {"doubts": ["Another proposed path, which might be lower, came to nothing in DFT. It reacted in another way first."]}, "run_times": ["relaxations with the learned potential PET-MAD and D3(BJ) (227 atoms): 45 s on 8 vCPUs (AMD EPYC).", "search for the step's paths with the learned potential PET-MAD and D3(BJ) (227 atoms): 1,308 s on 16 vCPUs (AMD EPYC).", "r²SCAN+rVV10 relaxation in our DFT code, with the learned potential PET-MAD choosing the steps, 2 runs (225 to 227 atoms): 83 to 92 s each on 16 vCPUs (AMD EPYC, Intel Xeon).", "r²SCAN+rVV10 single point in our DFT code, with a search for lower electronic states, 6 runs (225 to 227 atoms): 113 to 576 s each on 16 vCPUs (AMD EPYC, AMD EPYC 9755, Intel Xeon 6975P-C).", "r²SCAN+rVV10 search for saddles and their ends in our DFT code, with the learned potential PET-MAD choosing the steps (227 atoms): 4,618 s on 16 vCPUs (AMD EPYC).", "r²SCAN+rVV10 relaxation of a molecule in our DFT code, with the learned potential PET-MAD choosing the steps (2 atoms): 29 s on 8 vCPUs (AMD EPYC 9755).", "r²SCAN+rVV10 single point of a molecule in our DFT code, with a search for lower electronic states (2 atoms): 44 s on 8 vCPUs (AMD EPYC 9755).", "rev-vdW-DF2 single point of a molecule in our DFT code, with a search for lower electronic states (2 atoms): 23 s on 8 vCPUs (AMD EPYC 9755).", "RPBE single point of a molecule in our DFT code, with a search for lower electronic states (2 atoms): 10 s on 8 vCPUs (AMD EPYC 9755).", "HSE06-D3(BJ) single point of a molecule in our DFT code, with a search for lower electronic states (2 atoms): 20 s on 8 vCPUs (AMD EPYC 9755).", "ωB97M-V single point of a molecule in our DFT code, with a search for lower electronic states (2 atoms): 70 s on 8 vCPUs (AMD EPYC 9755).", "rev-vdW-DF2 single point in our DFT code, with a search for lower electronic states (227 atoms): 139 s on 16 vCPUs (AMD EPYC).", "RPBE single point in our DFT code, with a search for lower electronic states (227 atoms): 71 s on 16 vCPUs (AMD EPYC).", "HSE06-D3(BJ) single point in our DFT code, with a search for lower electronic states (227 atoms): 1,058 s on 16 vCPUs (Intel Xeon).", "a run of our DFT code that needed more memory, 2 runs (225 to 227 atoms): 2,062 to 3,661 s each on 16 vCPUs (Intel Xeon).", "ωB97M-V single point in our DFT code, with a search for lower electronic states (227 atoms): 1,856 s on 32 vCPUs (AMD EPYC).", "rev-vdW-DF2 single points on 4 structures in our DFT code, with a search for lower electronic states (227 atoms): 344 s on 16 vCPUs (AMD EPYC).", "RPBE single points on 4 structures in our DFT code, with a search for lower electronic states (227 atoms): 340 s on 16 vCPUs (AMD EPYC).", "HSE06-D3(BJ) single points on 4 structures in our DFT code, with a search for lower electronic states (227 atoms): 7,548 s on 16 vCPUs (Intel Xeon).", "ωB97M-V single points on 4 structures in our DFT code, with a search for lower electronic states (227 atoms): 10,974 s on 32 vCPUs (Intel Xeon).", "r²SCAN+rVV10 force constants by finite differences in our DFT code, 5 runs (225 to 227 atoms): 1,181 to 1,985 s each on 16 vCPUs (AMD EPYC, Intel Xeon).", "r²SCAN+rVV10 force constants by finite differences in our DFT code (2 atoms): 46 s on 8 vCPUs (AMD EPYC 9755)."]}